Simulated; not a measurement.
{"formula": "Y2MgIr5B2", "space_group": "P4/mbm", "property": "optical response and colour of a metal", "method": {"name": "r²SCAN", "program": "dft", "known_error": "In our tests on 21 metals, its reflectance near 633 nm missed the measured one by 4 percentage points in the median, but by 19 to 28 in copper, TiN and AuAl₂, and in an earlier test by 38 in VN."}, "notes": ["The spectrum is that of independent particles, without local fields or spin–orbit coupling. The free electrons' damping isn't calculated, but taken as 0.1 eV. The transitions between bands are smeared by 0.1 eV, and their lifetimes, which would smooth peaks and dips, are left out.", "A reflectance is a flat surface's at normal incidence, and the colour is that of its mirror reflection in daylight. They and ε are means over polarisations. The film is free-standing and has that mean ε, and the sunlight is AM1.5G. The sphere is far smaller than the wavelength, and a value for a range is a mean over photon energy.", "The lowest plasmon is taken as the first energy at which ε₁ rises through zero with an ε₂ under 2, or under 5 if that zero is sharp. The strongest peak of energy loss can lie far higher. Over 8 eV ε₁ often grazes zero, so the plasmon can be many eV wide, and another zero could have counted. Its energy hasn't been tested against measurement."], "structure": {"cell": {"a": 9.725, "c": 3.093}, "sites": [["Y", "4g", 0.1785, 0.6785, 0], ["Mg", "2a", 0, 0, 0], ["Ir", "2c", 0, 0.5, 0.5], ["Ir", "8j", 0.0681, 0.2245, 0.5], ["B", "4g", 0.3776, 0.8776, 0]], "relaxed_in": "r²SCAN", "starting_structure": "a calculated one from the Alexandria database"}, "values": {"unscreened_plasma_energy_of_free_electrons_eV": 3.53, "least_unscreened_plasma_energy_over_polarisations_eV": 3.31, "polarisation_of_plasmon_and_onset": "along c", "lowest_plasmon_eV": 13.83, "interband_onset_eV": null, "reflectance_percent": {"450 nm": 51, "550 nm": 53, "633 nm": 51, "650 nm": 52}, "permittivity_at_633_nm": {"ε1": 6.6, "ε2": 22}, "interband_ε2": {"0.5 eV": 21, "0.75 eV": 15, "1 eV": 16, "1.25 eV": 18, "1.5 eV": 21, "2 eV": 22, "3 eV": 13, "5 eV": 9.8}, "colour_CIELAB": {"L*": 78, "a*": -2, "b*": 2, "C*": 3}, "sunlight_absorbed_by_an_opaque_piece_percent": 48, "daylight_through_a_10_nm_film_percent": 20, "width_of_hyperbolic_range_eV": 0.0, "absorption_of_a_small_sphere_in_water_um2_per_um3": {"400 to 700 nm": 14, "700 to 1350 nm": 5.0}, "mean_interband_ε2_from_800_to_2500_nm": 17}, "ground_state": {"method": "r²SCAN", "program": "dft", "energy_above_hull_meV_per_atom": 25, "magnetic_order": "none"}, "notes_on_the_results": {"notes": ["The free electrons' plasma energy is 3.53 eV (3.3 across c and 3.9 along c). The plasmon is given for light polarised along c, where the crystal conducts best. That polarisation's ε₁ first rises through zero at 1.08 eV, but with an ε₂ of 17 that is too damped to count as a plasmon. The lowest zero that is sharp, or has little loss, is the plasmon at 13.83 eV.", "Up to 8 eV, the mean ε₂ of the transitions between bands has a local peak of 24 at 1.7 eV. For light polarised along c, the ε₂ of the transitions between bands is already over 1 at 0.3 eV, the lowest energy that is looked at, so no onset is given. A clear window, in which it stays under 1 just above the plasmon, is looked for only where the plasmon lies under 5 eV.", "At 633 nm, depending on the polarisation, it reflects 54% across c and 47% along c, a contrast of 7 points.", "The absorption of a small sphere of it in water has no strong, clear peak between 0.5 and 5 eV, but rises to 37 μm² per μm³ by 5 eV. The sphere's plasmon needs ε₁ near −3.5 and a small ε₂.", "From 6.41 eV to 6.98 eV, ε₁ is negative for one polarisation and positive for another, and that is the widest of several such stretches. But to count as hyperbolic it has to be larger in size than ε₂ in both, and no such range is 0.05 eV wide. Within that stretch it comes nearest at 6.86 eV, where ε is −0.87 + 8.5i across c and 0.96 + 9.4i along c."]}, "run_times": {"this_property": ["r²SCAN single point with independent-particle optics (20 atoms, 224 k-points, 112-point k-mesh for the optics, 284 bands, k·p interpolation between the k-points): 6.8 min on 4 vCPUs (Intel Xeon)."]}}